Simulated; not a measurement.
{"material": "P6₃/mmc Ti₂AlC(0001) on P4/mbm YB₄(100)", "family": "joints between two conductors", "design": {"substrate": "YB4", "film": "Ti2AlC", "fit": 1}, "method": "One abrupt interface between two stoichiometric slabs in vacuum, at 0 K, with the film strained to the substrate. Indices are on the axes of each space group's standard setting. Each crystal was relaxed beforehand in r²SCAN+rVV10 in VASP. The learned potential PET-MAD ranked its faces and endings, and with D3 chose the arrangement, and but for magnetic metals and some other magnets set the film's thinning and inner displacements and each slab's far face, which DFT holds as they are. r²SCAN+rVV10 in our DFT code (PAW, 480 eV, dipole correction) relaxed up to 6 Å on each side of the interface, and the same atoms of each slab alone, for up to three pairs of endings. The values are those of the pair with the highest work of separation less the cost of its two cuts, which is the potential's less what the bare slabs gain in DFT.", "check_against_measurements": {"summary": "The works were compared with published values for 30 pairs. The 6 pairs of solid elements, whose values rest on estimated surface energies, were 0.27 J/m² off (root mean square), but the 24 of a metal on a carbide, nitride or boride, mostly measured as liquid drops and then raised by 28% (the median by which the solid metals' calculated surface energies exceed their liquids' measured surface tensions), were 1.3 J/m² too high on average, and their differences hardly beat predicting none (1.15 against 1.26 J/m²). The work functions of 41 faces, nearly all of elements, were 0.31 eV off, and 0.11 eV too low on average. Works between other compounds, and the distance, are unchecked. About a fifth of the library was added after this comparison: most of its magnets, ordered alloys and semimetals, every crystal of over 24 atoms, and those with Pr, Nd or a noble gas.", "properties": {"work of separation": {"bar": "missed, with an error in a change of 1.18 J/m², against a bar of 0.45 and 1.44 for predicting no change", "least_change_taken_as_resolved": "1.45 J/m²"}, "contact potential": {"bar": "missed, with an error in a change of 0.41 eV, against a bar of 0.30 and 0.82 for predicting no change", "least_change_taken_as_resolved": "0.45 eV"}}}, "warnings": ["Nothing tests how far the two crystals would react in time, or whether this interface could be grown. Other faces, endings or oxygen contents can give very different values."], "substrate": {"formula": "YB4", "space_group": "P4/mbm", "lattice_lengths_A": [7.096, 7.096, 4.013], "face": "(100)", "cells_in_the_ending": 1, "outer_planes_before_relaxing": "YB, B at 0.7 Å, B₃ at 1.2 Å, B at 1.6 Å", "on_the_relaxed_bare_face": "each element's outermost atom lies at a depth of 0.0 Å for B and 0.0 Å for Y", "bare_work_function_eV": 3.77}, "film": {"formula": "Ti2AlC", "space_group": "P6_3/mmc", "lattice_lengths_A": [3.052, 3.052, 13.682], "face": "(0001)", "cells_in_the_ending": 1, "outer_planes_before_relaxing": "Ti, C at 1.1 Å, Ti at 2.3 Å", "on_the_relaxed_bare_face": "each element's outermost atom lies at a depth of 0.0 Å for Ti, 1.1 Å for C and 4.6 Å for Al", "note": "The lattice lengths are the unstrained crystal's, and the bare levels the strained film's.", "bare_work_function_eV": 4.82}, "fit": "7 cells of Ti₂AlC(0001) on 2 of YB₄(100), with [1-540] along [001], in 57.0 Å² and 136 atoms; the film is strained by +1.5% and −0.6% in the plane and −0.2% along its normal", "values": {"work_of_separation_J_per_m2": 3.14, "shortest_distance_across_A": 2.31, "contact_potential_eV": 1.05}, "standard_errors": {}, "definitions": {"work_of_separation_J_per_m2": "The energy to part the interface into two relaxed slabs, with the film still strained.", "shortest_distance_across_A": "The shortest distance between an atom of the substrate and one of the film.", "contact_potential_eV": "The film's work function less the substrate's, on the bare faces that join."}, "search": ["the learned potential PET-MAD, with D3's dispersion, relaxed 32 placings of 2 pairs of endings, and has a work of separation of 3.44 J/m² for this one", "YB₄ ends, before relaxing and in one cell of its face, in YB, B at 0.7 Å, B₃ at 1.2 Å, B at 1.6 Å", "Ti₂AlC ends, before relaxing and in one cell of its face, in Ti, C at 1.1 Å, Ti at 2.3 Å"], "other_endings": ["in the same DFT with Ti₂AlC ending in Al, Ti at 2.3 Å, which ranks 0.97 J/m² behind: contact potential +0.52 eV and work of separation 2.16 J/m², with a bare work function of 4.29 eV for Ti₂AlC and Al–B nearest across (its joined cell's furthest atom, of Al, moved 1.15 Å)"], "bonding": "shortest distance across 2.31 Å (Ti–B, the film's atom first); contacts within 1.17 times their covalent radii and 0.7 Å of both atoms' shortest: Ti–B 14.0 per nm² at 2.31–2.75 Å, Ti–Y 8.8 per nm² at 2.69–3.18 Å", "structure": {"cell_A": [[-8.027, 0.0, 0.0], [-4.013, -7.096, 0.0], [0.0, 0.0, 40.32]], "symbols": "Y B B B B B B B B Y Y B B B B B B B B Y Y B B B B B B B B Y Y B B B B B B B B Y Y B B B B B B B B Y Y B B B B B B B B Y Y B B B B B B B B Y Y B B B B B B B B Y Al Ti C Ti Al Ti C Ti Al Ti C Ti Al Ti C Ti Al Ti C Ti Al Ti C Ti Al Ti C Ti Al Ti C Ti Al Ti C Ti Al Ti C Ti Al Ti C Ti Al Ti C Ti Al Ti C Ti Al Ti C Ti", "substrate_atoms": 80, "positions_from_the_learned_potential_A": [[-8.03, -5.76, 7.05], [-6.02, -3.98, 7.03], [-6.02, -0.67, 7.82], [-6.02, -2.34, 7.86], [-7.21, -3.57, 8.21], [-4.83, -3.57, 8.21], [-6.02, -4.82, 8.6], [-6.02, -6.5, 8.89], [-6.02, -3.31, 9.5], [-8.03, -1.36, 9.51], [-8.03, -4.82, 10.51], [-6.02, -6.83, 10.58], [-6.02, -2.92, 11.17], [-6.02, -1.24, 11.54], [-4.82, -7.1, 11.81], [-7.22, -7.1, 11.8], [-6.02, -5.85, 12.08], [-6.02, -4.17, 12.42], [-6.02, -0.27, 13.05], [-8.03, -2.25, 13.1], [-8.03, -5.8, 14.06], [-6.02, -3.82, 14.1], [-6.02, -0.62, 14.73], [-6.02, -2.31, 15.09], [-7.22, -3.55, 15.35], [-4.82, -3.55, 15.35], [-6.02, -4.79, 15.6], [-6.02, -6.46, 15.97], [-6.02, -3.32, 16.59], [-8.03, -1.23, 16.61], [-8.04, -4.9, 17.65], [-6.03, -6.78, 17.64], [-6.0, -3.0, 18.27], [-6.02, -1.26, 18.54], [-4.83, -7.09, 18.89], [-7.22, -7.08, 18.9], [-6.02, -5.86, 19.29], [-6.02, -4.16, 19.66], [-6.06, -0.53, 20.16], [-8.05, -2.32, 19.71], [-4.02, -5.76, 7.05], [-10.04, -3.98, 7.03], [-2.01, -0.67, 7.82], [-2.01, -2.34, 7.86], [-3.2, -3.57, 8.21], [-8.85, -3.57, 8.21], [-10.04, -4.82, 8.6], [-10.04, -6.5, 8.89], [-2.01, -3.31, 9.5], [-4.01, -1.36, 9.51], [-4.01, -4.82, 10.51], [-10.03, -6.83, 10.58], [-2.01, -2.92, 11.17], [-2.01, -1.24, 11.54], [-8.84, -7.1, 11.81], [-11.23, -7.1, 11.8], [-10.03, -5.85, 12.08], [-10.03, -4.17, 12.42], [-2.01, -0.27, 13.05], [-4.01, -2.25, 13.1], [-4.01, -5.8, 14.06], [-10.03, -3.82, 14.1], [-2.01, -0.62, 14.73], [-2.01, -2.31, 15.08], [-3.2, -3.55, 15.34], [-8.83, -3.55, 15.34], [-10.03, -4.79, 15.62], [-10.03, -6.45, 16.0], [-2.01, -3.3, 16.58], [-4.02, -1.24, 16.61], [-4.0, -4.9, 17.66], [-10.03, -6.83, 17.68], [-2.0, -2.97, 18.24], [-2.01, -1.22, 18.55], [-4.84, -0.0, 18.98], [-7.22, -0.02, 18.93], [-10.06, -5.89, 19.41], [-10.03, -4.16, 19.61], [-1.99, -0.33, 20.16], [-3.97, -2.31, 19.73], [-6.55, -3.91, 33.29], [-5.99, -5.6, 31.06], [-7.71, -5.26, 29.9], [-6.57, -3.91, 28.76], [-6.0, -5.6, 26.51], [-6.56, -3.93, 24.26], [-7.69, -5.3, 23.06], [-5.98, -5.58, 21.86], [-5.97, -0.87, 33.29], [-5.42, -2.56, 31.06], [-7.14, -2.22, 29.9], [-6.0, -0.87, 28.76], [-5.43, -2.56, 26.51], [-6.0, -0.85, 24.27], [-7.17, -2.2, 23.14], [-5.53, -2.55, 22.02], [-3.68, -2.9, 33.29], [-3.13, -4.59, 31.06], [-4.85, -4.25, 29.9], [-3.7, -2.9, 28.76], [-3.14, -4.58, 26.51], [-3.73, -2.9, 24.26], [-4.85, -4.25, 23.06], [-3.08, -4.55, 21.91], [-7.12, -6.95, 33.29], [-2.55, -1.55, 31.06], [-4.27, -1.21, 29.9], [-7.14, -6.95, 28.76], [-2.56, -1.54, 26.51], [-7.15, -6.94, 24.26], [-4.29, -1.2, 23.1], [-2.47, -1.52, 22.12], [-8.84, -1.89, 33.29], [-8.29, -3.57, 31.06], [-1.98, -3.23, 29.9], [-8.86, -1.88, 28.76], [-8.3, -3.57, 26.51], [-8.86, -1.88, 24.31], [-1.98, -3.26, 23.17], [-8.31, -3.63, 22.09], [-4.25, -5.94, 33.29], [-7.71, -0.53, 31.06], [-1.41, -0.19, 29.9], [-4.28, -5.94, 28.76], [-7.72, -0.53, 26.51], [-4.26, -5.9, 24.24], [-1.4, -0.16, 23.19], [-7.73, -0.49, 22.01], [-9.41, -4.93, 33.29], [-8.86, -6.61, 31.06], [-10.58, -6.28, 29.9], [-9.44, -4.92, 28.76], [-8.87, -6.61, 26.51], [-9.43, -4.96, 24.26], [-10.56, -6.26, 23.06], [-8.87, -6.67, 21.91]], "relaxed_positions_A": [[-8.03, -5.76, 7.05], [-6.02, -3.98, 7.03], [-6.02, -0.67, 7.82], [-6.02, -2.34, 7.86], [-7.21, -3.57, 8.21], [-4.83, -3.57, 8.21], [-6.02, -4.82, 8.6], [-6.02, -6.5, 8.89], [-6.02, -3.31, 9.5], [-8.03, -1.36, 9.51], [-8.03, -4.82, 10.51], [-6.02, -6.83, 10.58], [-6.02, -2.92, 11.17], [-6.02, -1.24, 11.54], [-4.82, -7.1, 11.81], [-7.22, -7.1, 11.8], [-6.02, -5.85, 12.08], [-6.02, -4.17, 12.42], [-6.02, -0.27, 13.05], [-8.03, -2.25, 13.1], [-8.03, -5.8, 14.06], [-6.02, -3.82, 14.1], [-6.02, -0.62, 14.73], [-6.02, -2.31, 15.08], [-7.21, -3.57, 15.35], [-4.82, -3.56, 15.35], [-6.01, -4.8, 15.61], [-6.01, -6.47, 15.97], [-6.01, -3.32, 16.59], [-8.02, -1.28, 16.58], [-8.05, -4.91, 17.62], [-6.02, -6.79, 17.66], [-6.02, -3.0, 18.27], [-6.02, -1.27, 18.56], [-4.82, -7.11, 18.9], [-7.21, -7.09, 18.93], [-6.02, -5.86, 19.29], [-6.02, -4.17, 19.62], [-6.05, -0.52, 20.18], [-8.04, -2.34, 19.72], [-4.02, -5.76, 7.05], [-10.04, -3.98, 7.03], [-2.01, -0.67, 7.82], [-2.01, -2.34, 7.86], [-3.2, -3.57, 8.21], [-8.85, -3.57, 8.21], [-10.04, -4.82, 8.6], [-10.04, -6.5, 8.89], [-2.01, -3.31, 9.5], [-4.01, -1.36, 9.51], [-4.01, -4.82, 10.51], [-10.03, -6.83, 10.58], [-2.01, -2.92, 11.17], [-2.01, -1.24, 11.54], [-8.84, -7.1, 11.81], [-11.23, -7.1, 11.8], [-10.03, -5.85, 12.08], [-10.03, -4.17, 12.42], [-2.01, -0.27, 13.05], [-4.01, -2.25, 13.1], [-4.01, -5.8, 14.06], [-10.03, -3.82, 14.1], [-2.01, -0.62, 14.73], [-2.01, -2.31, 15.08], [-3.2, -3.56, 15.34], [-8.84, -3.55, 15.34], [-10.03, -4.8, 15.62], [-10.02, -6.46, 16.0], [-2.0, -3.29, 16.58], [-4.01, -1.29, 16.59], [-3.99, -4.91, 17.62], [-10.02, -6.83, 17.69], [-2.0, -2.97, 18.25], [-2.0, -1.23, 18.58], [-4.83, -0.02, 18.98], [-7.21, -0.04, 18.94], [-10.06, -5.89, 19.36], [-10.02, -4.19, 19.57], [-1.97, -0.33, 20.18], [-3.97, -2.34, 19.72], [-6.59, -3.86, 33.32], [-6.03, -5.55, 31.09], [-7.75, -5.21, 29.94], [-6.61, -3.85, 28.79], [-6.04, -5.54, 26.55], [-6.58, -3.88, 24.26], [-7.71, -5.25, 23.04], [-6.0, -5.52, 21.86], [-6.01, -0.82, 33.32], [-5.46, -2.5, 31.09], [-7.18, -2.17, 29.94], [-6.04, -0.81, 28.79], [-5.47, -2.5, 26.55], [-6.02, -0.81, 24.28], [-7.2, -2.17, 23.17], [-5.52, -2.49, 22.02], [-3.72, -2.84, 33.32], [-3.17, -4.53, 31.09], [-4.89, -4.19, 29.94], [-3.74, -2.84, 28.79], [-3.17, -4.53, 26.55], [-3.76, -2.86, 24.29], [-4.86, -4.21, 23.08], [-3.11, -4.48, 21.91], [-7.16, -6.9, 33.32], [-2.59, -1.49, 31.09], [-4.31, -1.15, 29.94], [-7.18, -6.9, 28.79], [-2.6, -1.49, 26.55], [-7.17, -6.88, 24.27], [-4.3, -1.16, 23.15], [-2.52, -1.5, 22.12], [-8.88, -1.83, 33.32], [-8.33, -3.52, 31.09], [-2.02, -3.18, 29.94], [-8.9, -1.83, 28.79], [-8.33, -3.51, 26.55], [-8.88, -1.84, 24.33], [-2.02, -3.22, 23.2], [-8.36, -3.56, 22.09], [-4.29, -5.89, 33.32], [-7.75, -0.48, 31.09], [-1.45, -0.14, 29.94], [-4.32, -5.88, 28.79], [-7.76, -0.47, 26.55], [-4.28, -5.87, 24.24], [-1.43, -0.12, 23.2], [-7.75, -0.48, 22.01], [-9.45, -4.87, 33.32], [-8.9, -6.56, 31.09], [-10.62, -6.22, 29.94], [-9.48, -4.87, 28.79], [-8.91, -6.56, 26.55], [-9.45, -4.92, 24.26], [-10.59, -6.22, 23.06], [-8.89, -6.64, 21.91]], "largest_force_eV_per_A": 0.074}, "run_times": ["structure search with the learned potential PET-MAD and D3 (136 atoms): 187 s on 16 vCPUs (Intel Xeon).", "r²SCAN+rVV10 relaxation of a slab in our DFT code, 5 runs (56 to 136 atoms): 31 to 225 s each on 16 vCPUs (AMD EPYC).", "r²SCAN+rVV10 single point of a slab in our DFT code, 5 runs (56 to 136 atoms): 51 to 243 s each on 16 vCPUs (AMD EPYC, Intel Xeon)."]}